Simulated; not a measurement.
{"formula": "Li2CdGeS4", "space_group": "Pmn2_1", "property": "relaxed structure and ground state", "method": {"name": "optB86b-vdW", "program": "VASP 6.6.1", "in_general": "The crystal is relaxed with density functional theory in VASP, a plane-wave PAW code, using optB86b-vdW, a nonlocal van der Waals functional, with spin. DFT starts from a learned potential's guess (PET-MAD or PET-OMat) where that lies near the starting structure, and from the starting structure too where the guess goes far. A few collinear magnetic orders are tried wherever a moment survives, and the relaxation keeps the starting symmetry unless such an order lowers it. All this is at 0 K, for perfectly ordered crystals, without zero-point energy, spin–orbit coupling or a Hubbard U. VASP gives the energies, forces and stresses, and our own optimiser moves the atoms and the cell, with the stress corrected for the finite cutoff."}, "values": {"volume_Å3_per_atom": 21.21, "density_g_per_cm3": 3.2, "formation_energy_eV_per_atom": -0.903, "band_gap_eV": 2.27, "least_direct_gap_eV": 2.27, "magnetic_order": "none"}, "structure": {"cell": {"a": 7.771, "b": 6.821, "c": 6.402}, "sites": [["Li", "4b", 0.246, 0.1707, 0], ["Cd", "2a", 0, 0.3508, 0.4987], ["Ge", "2a", 0, 0.6739, 1.0006], ["S", "2a", 0, 0.3611, 0.898], ["S", "2a", 0, 0.6948, 0.3495], ["S", "4b", 0.2301, 0.8343, 0.877]], "relaxed_in": "optB86b-vdW", "starting_structure": "a measured one from the Crystallography Open Database", "before_relaxation": {"space_group": "Pmn2_1", "cell": {"a": 7.737, "b": 6.85, "c": 6.369}, "sites": [["Li", "4b", 0.2454, 0.1689, 0], ["Cd", "2a", 0, 0.3525, 0.4947], ["Ge", "2a", 0, 0.6739, 0.9981], ["S", "2a", 0, 0.3659, 0.8947], ["S", "2a", 0, 0.6928, 0.3441], ["S", "4b", 0.2293, 0.8313, 0.8768]]}}, "measured": ["Measured at an unlisted temperature: a = 7.737 Å, b = 6.850 Å and c = 6.369 Å (Lekse et al., Inorganic Chemistry, 2009; COD 4302973). The relaxed volume is 0.5% larger. In the measured cell, the relaxed fractional coordinates put every atom within 0.04 Å of its measured place."], "notes_on_the_results": {"notes": ["Relaxed Li₂CdGeS₄: space group Pmn2_1, 16 atoms in the primitive cell, 21.21 Å³ per atom, 3.20 g/cm³", "Neighbours: Li has 4 S at 2.38 to 2.43 Å [LiS₄ tetrahedron, angles 106 to 112°]. Cd has 4 S (1 at 2.53, 1 at 2.56 and 2 at 2.57 Å) [CdS₄ tetrahedron]. Ge has 4 S (1 at 2.23 and 3 at 2.24 Å) [GeS₄ tetrahedron]. S1 has 1 Ge at 2.23 Å, 2 Li at 2.40 Å and 1 Cd at 2.56 Å. S2 has 1 Ge at 2.24 Å, 2 Li at 2.38 Å and 1 Cd at 2.53 Å. S3 has 1 Ge at 2.24 Å, 2 Li at 2.42 and 2.43 Å and 1 Cd at 2.57 Å. The shortest Li–Cd distance is 3.81 Å, Li–Li 3.82 Å, Cd–Ge 3.88 Å and Li–Ge 3.89 Å.", "Formation energy: −0.903 eV per atom, from bcc Li (space group Im-3m), hcp Cd (space group P6_3/mmc), Ge (space group Fd-3m) and orthorhombic S₈ (space group Fddd).", "Magnetism: no moments survive from a start with parallel spins.", "Band gap (optB86b-vdW): 2.27 eV, direct, at Γ."]}, "run_times": {"this_calculation": ["VASP, optB86b-vdW single point, 2 runs (16 atoms): 33 s (3×3×3 k-mesh, spin-polarised, light settings) and 72 s (72 k-points) on 32 vCPUs (AMD EPYC).", "The learned potential PET-OMat, finite-difference Hessian to precondition DFT's relaxation (16 atoms): 10 s on 4 vCPUs (AMD EPYC).", "VASP, optB86b-vdW relaxation (16 atoms, 3×3×3 k-mesh, 3 steps): 1.7 min on 32 vCPUs (AMD EPYC).", "VASP, optB86b-vdW single point with band energies (16 atoms, 36 k-points, bands at 59 k-points): 1.8 min on 32 vCPUs (Intel Xeon).", "Together these used 2.8 vCPU-hours."]}}